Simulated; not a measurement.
{"formula": "Li2ScO2F", "space_group": "Pmmn", "property": "orbital make-up of the electronic states", "method": {"name": "r²SCAN, with Löwdin's projections of the states", "program": "our DFT code", "known_error": "In our tests on 61 crystals, our DFT code and VASP agreed within 0.05 eV on a centre and 1 point on a share nine times in ten, but another choice of orbitals often changes a share by 10 to 60% of itself, and typically moves a centre by 0.1 eV, or by 0.3 for an early metal's d and 0.7 for a metal's p."}, "notes": ["Our DFT code projects the states on free atoms' orbitals, made orthogonal by Löwdin's method, and our own script averages over energy, so counts and shares are approximate.", "A shell's centre is the mean energy of the middle 80% of its filled states, over all its element's atoms, and its marks are the means around their 10% and 90% points. Its count includes its share of the bonds, so a formally empty shell has one too.", "What a shell has below the lowest energy that is counted, as in the 2s bands of N, O and F, is left out, so its count can be short.", "Energies are from the valence-band top, and states are counted down to −12 eV. A shell may have gaps between its marks, so its centre is a mean and needn't be a level. Weight in a distant band can pull a mark far out, and the centre too.", "The shares of the highest filled and the lowest empty state are means over any states that are degenerate with them. Those within 0.3 eV can differ, since a flatter band nearby can outweigh that state.", "The rest of the states lies in shells that aren't named, such as most elements' outer s, or in no orbital, as between the atoms. Most metals' empty p shells aren't projected on, so their neighbours' counts and shares take in part of that weight.", "The d shell of Sc is wide enough to take in part of the neighbours' states, so its weight in the filled states can be too high.", "The remaining notes are on the crystal's structure and ground state.", "The gap in r²SCAN is typically 20 to 30% too narrow, by our tests."], "values": {"filled_shells": {"Sc 3d": {"electrons_per_atom": 1.3, "centre_eV": -2.19, "lower_mark_eV": -3.4, "upper_mark_eV": -1.1}, "O 2p": {"electrons_per_atom": 5.1, "centre_eV": -1.59, "lower_mark_eV": -3.2, "upper_mark_eV": -0.5}, "F 2p": {"electrons_per_atom": 5.8, "centre_eV": -3.51, "lower_mark_eV": -4.3, "upper_mark_eV": -2.5}}, "shares_within_0.3_eV_of_the_valence_band_top_percent": {"O 2p": 95, "F 2p": 2, "Sc 3d": 1, "the rest": 2}, "shares_within_0.3_eV_of_the_conduction_band_bottom_percent": {"Sc 3d": 83, "O 2p": 14, "the rest": 3}, "shares_of_the_highest_filled_state_percent": {"O 2p": 98, "the rest": 1}, "shares_of_the_lowest_empty_state_percent": {"Sc 3d": 79, "O 2p": 15, "the rest": 6}}, "structure": {"origin_choice": 2, "cell": {"a": 3.065, "b": 4.119, "c": 9.089}, "sites": [["Li", "2a", 0.25, 0.25, 0.0814], ["Li", "2a", 0.25, 0.25, 0.7831], ["Sc", "2a", 0.25, 0.25, 0.3951], ["O", "2b", 0.25, 0.75, 0.433], ["O", "2b", 0.25, 0.75, 0.7532], ["F", "2b", 0.25, 0.75, 0.0778]], "relaxed_in": "r²SCAN", "starting_structure": "a calculated one, made by putting other elements into a structure from the Materials Project or the Crystallography Open Database and relaxing it with the learned potential PET-OMat"}, "ground_state": {"method": "r²SCAN", "program": "our DFT code", "energy_above_hull_meV_per_atom": 35, "magnetic_order": "none"}, "run_times": {"this_property": ["Our DFT code, r²SCAN single point with density of states (12 atoms, 144 k-points, 1,512-point k-mesh for the density of states): 7 s on 16 vCPUs (AMD EPYC)."]}}